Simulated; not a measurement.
{"formula": "MgHgTe2", "space_group": "I-42d", "property": "second-order optical susceptibility", "method": {"name": "r²SCAN perturbation theory to third order, for the electrons at low frequency with the ions held, on the structure from r²SCAN+rVV10", "program": "The DFT code, with our own scripts for the figures over directions", "known_error": "In our tests on CdTe, ZnGeP₂, GaAs and ZnO, whose gaps in r²SCAN are under 1.5 eV, the largest entries were 1.2, 1.2, 1.35 and 3.2 times those measured with infrared light (ZnO's by Zu et al., arXiv:2304.14532), and a smaller entry was far rougher."}, "notes": ["The response has local fields but no excitons, and keeps r²SCAN's own gap, which is about 1.3 eV on its k-mesh, though a mesh can miss the band edges.", "d is half of χ⁽²⁾, in Voigt's notation with x, y and z along a, b and c. Symmetry, and Kleinman's at low frequency, gives the entries that aren't listed, and all change sign in the inverted crystal.", "A powder's d is Kurtz and Perry's root mean square over orientations, which ignores phase matching. The largest d is a size, without its sign.", "A direction in square brackets is a lattice vector's.", "The tests that give the known error had no compound of Hg.", "The values leave out spin–orbit coupling.", "The remaining notes are on the crystal's structure and ground state.", "The gap in r²SCAN+rVV10 is typically 20 to 30% too narrow, by our tests.", "With spin–orbit coupling a gap in r²SCAN+rVV10 is usually too narrow, so it needn't be nearer the real one than the gap without."], "structure": {"cell": {"a": 6.464, "c": 13.029}, "sites": [["Mg", "4a", 0, 0, 0], ["Hg", "4b", 0, 0, 0.5], ["Te", "8d", 0.2431, 0.25, 0.125]], "relaxed_in": "r²SCAN+rVV10", "starting_structure": "a calculated one from the Alexandria database"}, "values": {"powder_d_pm_per_V": 72.5, "largest_d_with_pump_and_harmonic_polarised_alike_pm_per_V": 99.0, "light_polarised_for_that_d": "along [221]", "d_pm_per_V": {"d14": 85.7}, "refractive_indices_for_light_polarised": {"across c": 2.754, "along c": 2.776}, "miller_ratio_pm_per_V": 0.249}, "ground_state": {"method": "r²SCAN+rVV10", "program": "dft", "energy_above_hull_meV_per_atom": 15, "magnetic_order": "none"}, "notes_on_the_results": {"notes": ["Miller's ratio is the powder's d over the cube of the mean linear susceptibility. The run bounds its own numerical error at 0.03 pm/V in an entry of d."]}, "run_times": {"this_property": ["r²SCAN DFPT Raman tensors and χ⁽²⁾ with their ground state (8 atoms, 4×4×4 k-mesh, 7×7×7 k-mesh for the density and further k-points of its own for the field's response): 9.7 min on 16 vCPUs (AMD EPYC)."]}}